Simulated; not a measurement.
{"formula": "SrPdAuSn2", "space_group": "P4/nmm", "property": "plasma frequency and Fermi velocity", "method": {"name": "r²SCAN", "program": "The DFT code and BoltzTraP2 26.3.1", "known_error": "In our tests on 28 metals, its plasma frequencies missed the measured ones by 13% in the median and were mostly too high, most of all in the magnets Fe and FeSn, at 1.7 and 2.6 times the measured."}, "notes": ["BoltzTraP2 interpolated the bands from 1365 irreducible k-points. The sums over the Fermi surface are at 300 K, without spin–orbit coupling. The plasma frequency is Drude's, unscreened. All electrons are taken to have one mean free path λ, which isn't calculated. Correlations that make electrons heavier are left out."], "structure": {"origin_choice": 2, "cell": {"a": 4.722, "c": 10.806}, "sites": [["Sr", "2c", 0.25, 0.25, 0.2444], ["Pd", "2c", 0.25, 0.25, 0.6211], ["Au", "2a", 0.75, 0.25, 0], ["Sn", "2b", 0.75, 0.25, 0.5], ["Sn", "2c", 0.25, 0.25, 0.864]], "relaxed_in": "r²SCAN", "starting_structure": "a calculated one from the Open Quantum Materials Database"}, "values": {"plasma_frequency_eV": 5.23, "rms_fermi_velocity_1e5_m_per_s": 7.73, "resistivity_times_mean_free_path_1e-16_ohm_m2": 14.3, "lowest_plasma_frequency_eV": 4.14, "highest_plasma_frequency_eV": 5.7, "resistivity_times_mean_free_path_along_best_axis_1e-16_ohm_m2": 12.0, "resistivity_times_mean_free_path_along_worst_axis_1e-16_ohm_m2": 23.2}, "ground_state": {"method": "r²SCAN", "program": "dft", "energy_above_hull_meV_per_atom": 22, "magnetic_order": "none"}, "notes_on_the_results": {"notes": ["The plasma frequency is 5.70 eV in the ab plane and 4.14 along c, with a root mean square of 5.23. On their own k-mesh, these sums have 0.42 states per eV and atom at the Fermi level.", "The resistivity times λ is 12.0 × 10⁻¹⁶ Ω m² in the ab plane and 23.2 along c, with a harmonic mean of 14.3."]}, "run_times": {"this_property": ["r²SCAN single point with band energies (10 atoms, 196 k-points, bands at 40 k-points): 24 s on 4 vCPUs (AMD EPYC).", "r²SCAN single point with band energies, 9 runs (10 atoms, 196 k-points): from 10 s (bands at 93 k-points) to 30 s (bands at 320 k-points) on 16 vCPUs, summing to 3.5 min.", "BoltzTraP2, band interpolation and Boltzmann transport, 5 runs (10 atoms, 7 bands): from 7 s (40 irreducible k-points) to 21 s (1,365 irreducible k-points) on 4 vCPUs (AMD EPYC), summing to 50 s.", "Together these used 60 vCPU-minutes."]}}